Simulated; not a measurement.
{"formula": "Cs4CeTh3S8", "space_group": "R-3m", "property": "relaxed structure and formation energy", "method": {"name": "r²SCAN+rVV10", "program": "dft"}, "notes": ["A learned potential took the relaxation's first steps, and DFT finished it. No distortion of lower symmetry was looked for, except any that an order of spins or orbitals brings, so the crystal may be unstable against one.", "The hull is built from a list of measured and predicted phases of these elements, in the same method. Most of those were relaxed by a learned potential and then loosely by DFT, which in a few left the potential's cell as it was.", "In our tests the cohesive energies of Th to Cm missed by up to 1 eV per atom.", "The states at the Fermi level are averaged over about 0.1 eV.", "A label such as Cs1 counts that element's sites, in the structure's order.", "The formation energy is relative to bcc Cs, fcc Ce, fcc Th and orthorhombic S₈.", "Our list of phases has no other structure of this formula, so none was compared.", "r²SCAN leaves the 4f electron of trivalent Ce at the Fermi level, which can make an insulator a metal. A partly filled 4f shell has several states in r²SCAN, and a calculation can end in one that is up to 0.1 eV per atom above the lowest.", "Thorium has no stable isotope, so this crystal is radioactive.", "r²SCAN+rVV10 can give a metal moments that are too large, or that the real one lacks, and can choose the wrong order.", "The moment on Ce is the spin alone, without the orbital moment, which opposes the spin and is usually larger."], "caution": "Some of these results are doubtful; see the notes after them.", "values": {"formation_energy_eV_per_atom": -1.979, "energy_above_hull_meV_per_atom": 43, "cohesive_energy_eV_per_atom": 5.17, "band_gap_eV": 0.0, "states_at_fermi_level_per_eV_per_atom": 0.69, "unenhanced_sommerfeld_coefficient_mJ_per_K2_per_mol_of_atoms": 1.62, "density_g_per_cm3": 5.55, "volume_Å3_per_atom": 30.35, "magnetic_order": "ferromagnetic", "kind_of_order_is_decided_in_this_method": false, "net_moment_μB_per_formula_unit": 1.54, "dimensions_of_bonding": 3, "is_polar": false, "nearest_neighbours_Å": {"Th–S": 2.84, "Ce–S": 2.9, "Cs–S": 3.43}, "neighbours": {"Cs1": "6 S at 3.43 Å", "Cs2": "6 S (2 at 3.46 and 4 at 3.48 Å)", "Ce": "6 S at 2.90 Å [CeS₆ octahedron, angles 86 to 94°]", "Th": "6 S (4 at 2.84 and 2 at 2.86 Å) [ThS₆ octahedron, angles 86 to 94°]", "S1": "3 Th at 2.86 Å and 3 Cs at 3.46 Å", "S2": "2 Th at 2.84 Å, 1 Ce at 2.90 Å and 3 Cs (1 at 3.43 and 2 at 3.48 Å)"}, "lowest_mixture_of_other_formulas": [{"formula": "Cs2ThS3", "space_group": "C2/m", "share_of_atoms": 0.375, "formation_energy_eV_per_atom": -1.94, "structure_is_by_analogy": true}, {"formula": "CsTh2S3", "space_group": "P-3m1", "share_of_atoms": 0.375, "formation_energy_eV_per_atom": -2.031, "structure_is_from": "our own calculations"}, {"formula": "CsCeS2", "space_group": "P6_3/mmc", "share_of_atoms": 0.25, "formation_energy_eV_per_atom": -2.132, "structure_is_by_analogy": true}], "energy_above_that_mixture_meV_per_atom": 43}, "structure": {"cell": {"a": 8.327, "c": 24.261}, "sites": [["Cs", "3a", 0, 0, 0], ["Cs", "9e", 0.5, 0, 0], ["Ce", "3b", 0, 0, 0.5], ["Th", "9d", 0.5, 0, 0.5], ["S", "6c", 0, 0, 0.2306], ["S", "18h", 0.1635, 0.8365, 0.1028]], "relaxed_in": "r²SCAN+rVV10", "before_relaxation": {"source": "a calculated one from the Alexandria database", "space_group": "R-3m", "cell": {"a": 8.384, "c": 24.448}, "sites": [["Cs", "3a", 0, 0, 0], ["Cs", "9e", 0.5, 0, 0], ["Ce", "3b", 0, 0, 0.5], ["Th", "9d", 0.5, 0, 0.5], ["S", "6c", 0, 0, 0.2297], ["S", "18h", 0.1641, 0.8359, 0.1037]]}}, "notes_on_the_results": {"notes": ["Through its 6 S, Ce shares edges with 6 Th. Through its 6 S, Th shares edges with 2 Ce and 4 Th. That count leaves out Cs.", "The magnetic order is undecided, since the lowest states are too close to rank with confidence.", "Its bands and formation energy have no values with spin–orbit coupling, since the further runs for that didn't find the crystal's magnetic state again. Those runs have no gap, with the coupling or without it."], "on_the_method": {"known_error": "On compounds with a large volume per atom in our tests, it missed measured formation enthalpies by 0.06 eV per atom and volumes by 1.7% on average. Its competing phases and elements may have used any of our builds. Put on one zero, their energies agreed within 0.13 meV per atom in nine of ten, but about one magnetic run in fifty ended in another state."}}, "run_times": {"relaxation_and_ground_state": ["The learned potential PET-MAD, first guess at the structure, which DFT may not use (16 atoms): 17 s on 4 vCPUs (AMD EPYC).", "r²SCAN+rVV10 single point (16 atoms, 25 k-points, spin-polarised): 4.1 min on 4 vCPUs (Intel Xeon).", "r²SCAN+rVV10 single point, 10 runs (spin-polarised): from 46 s (16 atoms, 100 k-points, light settings) to 29 min (32 atoms, 64 k-points, light settings) on 16 vCPUs (Intel Xeon), summing to 72 min.", "r²SCAN+rVV10 relaxation, 3 runs (16 atoms, spin-polarised): from 4.2 min (108 k-points, 5 steps) to 31 min (448 k-points, 4 steps) on 16 vCPUs (Intel Xeon), summing to 42 min.", "r²SCAN+rVV10 single point (16 atoms, 100 k-points, light settings): 25 s on 4 vCPUs (Intel Xeon).", "r²SCAN+rVV10 single point with band energies, 2 runs (16 atoms, 448 k-points, bands at 65 k-points, spin-polarised): 4.2 to 7.9 min each on 16 vCPUs (Intel Xeon).", "r²SCAN+rVV10 single point with density of states (16 atoms, 50 k-points, 400-point k-mesh for the density of states, spin-polarised): 4.0 min on 16 vCPUs (Intel Xeon).", "r²SCAN+rVV10+SOC single point with density of states (16 atoms, 50 k-points, 400-point k-mesh for the density of states): 8.7 min on 16 vCPUs (Intel Xeon).", "Together these used 37 vCPU-hours."]}}